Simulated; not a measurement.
{"series": "Ions by the loss of X from MoCp(CO)X, in the gas", "what_changes": "the ligand X", "about": "These values are gathered from the members' own records, and the series may have further members that aren't given here. A pair of members is compared in the methods that have both. The methods disagree on it if two put it in opposite orders, each by more than any stated margin, and it's otherwise too close to tell if one is within that margin. Signs are counted likewise. A percentage is null where the mean size is within the margin. Agreement between methods doesn't show that they're right.", "quantities": [{"quantity": "the threshold at 0 K of dissociative attachment, with the electron on what is lost, in eV", "methods_and_checks": ["A threshold is the least energy that an electron has to bring for the parts at rest, with no barrier or resonance calculated, and a negative one means that the step gives out energy. Single points in PySCF, in a triple-zeta basis with diffuse functions (quadruple zeta for CCSD(T)), on ωB97X-D3(BJ) structures, with a shared spin–orbit shift and, unless the value is vertical, zero-point energy. A member may never have been made. Each ion has the lowest form that any start reached. Other isomers weren't searched for, and may lie lower. Thresholds of attachment aren't checked against measurements."], "members": [{"member": "e⁻ + MoCp(allyl)(CO) → MoCp(CO) + allyl⁻ (X = allyl, allyl)", "note": "The triplet of MoCp(allyl)(CO) lies too close to its singlet to be sure of its spin. The sextet of MoCp(CO) lies too close to its doublet to be sure of its spin. Its own record has more doubts.", "ωB97M-V": 2.93, "PBE0-D3(BJ)": 2.91, "r²SCAN-D4": 2.9, "B2GP-PLYP-D3(BJ)": 3.16}, {"member": "e⁻ + MoCpH(CO) → MoCp(CO) + H⁻ (X = H)", "note": "The sextet of MoCp(CO) lies too close to its doublet to be sure of its spin. In the reference determinant of B2GP-PLYP-D3(BJ), MoCp(CO) is a mixture of spins (⟨S²⟩ is 0.91, against 0.75 for a pure doublet), which makes B2GP-PLYP-D3(BJ) less sure.", "ωB97M-V": 1.99, "PBE0-D3(BJ)": 2.01, "r²SCAN-D4": 2.0, "B2GP-PLYP-D3(BJ)": 2.18, "CCSD(T)": 2.06}, {"member": "e⁻ + MoCpMe(CO) → MoCp(CO) + CH3⁻ (X = Me)", "note": "The methods disagree on the spin of MoCpMe(CO): the singlet is lower in B2GP-PLYP-D3(BJ), by up to 0.05 eV. The relaxed MoCpMe(CO) is taken as the triplet in every method. The sextet of MoCp(CO) lies too close to its doublet to be sure of its spin. Its own record has more doubts.", "ωB97M-V": 2.42, "PBE0-D3(BJ)": 2.46, "r²SCAN-D4": 2.51, "B2GP-PLYP-D3(BJ)": 2.36, "CCSD(T)": 2.35}, {"member": "e⁻ + MoCpCl(CO) → MoCp(CO) + Cl⁻ (X = Cl)", "note": "The sextet of MoCp(CO) lies too close to its doublet to be sure of its spin. In the reference determinant of B2GP-PLYP-D3(BJ), MoCp(CO) is a mixture of spins (⟨S²⟩ is 0.91, against 0.75 for a pure doublet), which makes B2GP-PLYP-D3(BJ) less sure.", "ωB97M-V": 0.94, "PBE0-D3(BJ)": 0.97, "r²SCAN-D4": 1.07, "B2GP-PLYP-D3(BJ)": 0.92, "CCSD(T)": 0.94}], "agreement": {"margin": 0.05, "all methods": {"on_each_member's_sign": {"agree": 4, "disagree": 0}, "on_each_pair's_order": {"agree": 6, "disagree": 0}}, "PBE0-D3(BJ) against ωB97M-V": {"on_each_member's_sign": {"agree": 4, "disagree": 0}, "on_each_pair's_order": {"agree": 6, "disagree": 0}, "mean_difference": 0.0175, "mean_absolute_difference_as_percent_of_the_mean_size": 1.3, "mean_absolute_difference_in_changes_between_members_as_percent_of_their_mean_size": 3.0}, "r²SCAN-D4 against ωB97M-V": {"on_each_member's_sign": {"agree": 4, "disagree": 0}, "on_each_pair's_order": {"agree": 6, "disagree": 0}, "mean_difference": 0.05, "mean_absolute_difference_as_percent_of_the_mean_size": 3.1, "mean_absolute_difference_in_changes_between_members_as_percent_of_their_mean_size": 8.8}, "B2GP-PLYP-D3(BJ) against ωB97M-V": {"on_each_member's_sign": {"agree": 4, "disagree": 0}, "on_each_pair's_order": {"agree": 6, "disagree": 0}, "mean_difference": 0.085, "mean_absolute_difference_as_percent_of_the_mean_size": 6.0, "mean_absolute_difference_in_changes_between_members_as_percent_of_their_mean_size": 16.9}, "CCSD(T) against ωB97M-V": {"on_each_member's_sign": {"agree": 3, "disagree": 0}, "on_each_pair's_order": {"agree": 3, "disagree": 0}, "mean_difference": 0.0, "mean_absolute_difference_as_percent_of_the_mean_size": 2.6, "mean_absolute_difference_in_changes_between_members_as_percent_of_their_mean_size": 9.5}}}, {"quantity": "the threshold at 0 K of dissociative ionisation, in eV", "methods_and_checks": ["A threshold is the least energy that an electron has to bring for the parts at rest, with no barrier or resonance calculated, and a negative one means that the step gives out energy. Single points in PySCF, in a triple-zeta basis with diffuse functions (quadruple zeta for CCSD(T)), on ωB97X-D3(BJ) structures, with a shared spin–orbit shift and, unless the value is vertical, zero-point energy. A member may never have been made. Each ion has the lowest form that any start reached. Other isomers weren't searched for, and may lie lower. The check that follows covers only the members that are marked as within it. On 16 measured thresholds of dissociative ionisation (of halomethanes, three hydrides and three carbonyls), ωB97M-V is off by a mean of 0.25 eV (2.1%), which passes the limit of 3% that was set beforehand, as do its trends."], "members": [{"member": "e⁻ + MoCp(allyl)(CO) → MoCp(CO)⁺ + allyl + 2 e⁻ (X = allyl, allyl)", "note": "The triplet of MoCp(allyl)(CO) lies too close to its singlet to be sure of its spin.", "ωB97M-V": 9.77, "PBE0-D3(BJ)": 9.72, "r²SCAN-D4": 9.69, "B2GP-PLYP-D3(BJ)": 10.11}, {"member": "e⁻ + MoCpH(CO) → MoCp(CO)⁺ + H + 2 e⁻ (X = H)", "ωB97M-V": 9.11, "PBE0-D3(BJ)": 9.0, "r²SCAN-D4": 9.13, "B2GP-PLYP-D3(BJ)": 9.18, "CCSD(T)": 9.28}, {"member": "e⁻ + MoCpMe(CO) → MoCp(CO)⁺ + CH3 + 2 e⁻ (X = Me)", "note": "The methods disagree on the spin of MoCpMe(CO): the singlet is lower in B2GP-PLYP-D3(BJ), by up to 0.05 eV. The relaxed MoCpMe(CO) is taken as the triplet in every method.", "ωB97M-V": 8.82, "PBE0-D3(BJ)": 8.8, "r²SCAN-D4": 8.83, "B2GP-PLYP-D3(BJ)": 8.79, "CCSD(T)": 8.9}, {"member": "e⁻ + MoCpCl(CO) → MoCp(CO)⁺ + Cl + 2 e⁻ (X = Cl)", "ωB97M-V": 10.89, "PBE0-D3(BJ)": 10.9, "r²SCAN-D4": 11.09, "B2GP-PLYP-D3(BJ)": 10.91, "CCSD(T)": 10.96}], "agreement": {"margin": 0.05, "all methods": {"on_each_member's_sign": {"agree": 4, "disagree": 0}, "on_each_pair's_order": {"agree": 6, "disagree": 0}}, "PBE0-D3(BJ) against ωB97M-V": {"on_each_member's_sign": {"agree": 4, "disagree": 0}, "on_each_pair's_order": {"agree": 6, "disagree": 0}, "mean_difference": -0.0425, "mean_absolute_difference_as_percent_of_the_mean_size": 0.5, "mean_absolute_difference_in_changes_between_members_as_percent_of_their_mean_size": 5.7}, "r²SCAN-D4 against ωB97M-V": {"on_each_member's_sign": {"agree": 4, "disagree": 0}, "on_each_pair's_order": {"agree": 6, "disagree": 0}, "mean_difference": 0.0375, "mean_absolute_difference_as_percent_of_the_mean_size": 0.8, "mean_absolute_difference_in_changes_between_members_as_percent_of_their_mean_size": 12.4}, "B2GP-PLYP-D3(BJ) against ωB97M-V": {"on_each_member's_sign": {"agree": 4, "disagree": 0}, "on_each_pair's_order": {"agree": 6, "disagree": 0}, "mean_difference": 0.1, "mean_absolute_difference_as_percent_of_the_mean_size": 1.2, "mean_absolute_difference_in_changes_between_members_as_percent_of_their_mean_size": 16.9}, "CCSD(T) against ωB97M-V": {"on_each_member's_sign": {"agree": 3, "disagree": 0}, "on_each_pair's_order": {"agree": 3, "disagree": 0}, "mean_difference": 0.107, "mean_absolute_difference_as_percent_of_the_mean_size": 1.1, "mean_absolute_difference_in_changes_between_members_as_percent_of_their_mean_size": 4.8}}}, {"quantity": "the threshold at 0 K of dissociative attachment, with the electron on what remains, in eV", "methods_and_checks": ["A threshold is the least energy that an electron has to bring for the parts at rest, with no barrier or resonance calculated, and a negative one means that the step gives out energy. Single points in PySCF, in a triple-zeta basis with diffuse functions (quadruple zeta for CCSD(T)), on ωB97X-D3(BJ) structures, with a shared spin–orbit shift and, unless the value is vertical, zero-point energy. A member may never have been made. Each ion has the lowest form that any start reached. Other isomers weren't searched for, and may lie lower. Thresholds of attachment aren't checked against measurements."], "members": [{"member": "e⁻ + MoCp(allyl)(CO) → MoCp(CO)⁻ + allyl (X = allyl, allyl)", "note": "The methods disagree on the spin of MoCp(CO)⁻: the singlet is lower in B2GP-PLYP-D3(BJ), by up to 0.10 eV. The relaxed MoCp(CO)⁻ is taken as the quintet in every method. The triplet of MoCp(allyl)(CO) lies too close to its singlet to be sure of its spin. Its own record has more doubts.", "ωB97M-V": 2.65, "PBE0-D3(BJ)": 2.53, "r²SCAN-D4": 2.34, "B2GP-PLYP-D3(BJ)": 2.98}, {"member": "e⁻ + MoCpH(CO) → MoCp(CO)⁻ + H (X = H)", "note": "The methods disagree on the spin of MoCp(CO)⁻: the singlet is lower in B2GP-PLYP-D3(BJ), by up to 0.10 eV. The relaxed MoCp(CO)⁻ is taken as the quintet in every method. The triplet of MoCp(CO)⁻ lies too close to its quintet to be sure of its spin.", "ωB97M-V": 1.99, "PBE0-D3(BJ)": 1.82, "r²SCAN-D4": 1.78, "B2GP-PLYP-D3(BJ)": 2.05, "CCSD(T)": 1.98}, {"member": "e⁻ + MoCpMe(CO) → MoCp(CO)⁻ + CH3 (X = Me)", "note": "The methods disagree on the spin of MoCpMe(CO): the singlet is lower in B2GP-PLYP-D3(BJ), by up to 0.05 eV. The relaxed MoCpMe(CO) is taken as the triplet in every method. The methods disagree on the spin of MoCp(CO)⁻: the singlet is lower in B2GP-PLYP-D3(BJ), by up to 0.10 eV. The relaxed MoCp(CO)⁻ is taken as the quintet in every method. Its own record has more doubts.", "ωB97M-V": 1.7, "PBE0-D3(BJ)": 1.61, "r²SCAN-D4": 1.47, "B2GP-PLYP-D3(BJ)": 1.67, "CCSD(T)": 1.6}, {"member": "e⁻ + MoCpCl(CO) → MoCp(CO)⁻ + Cl (X = Cl)", "note": "The methods disagree on the spin of MoCp(CO)⁻: the singlet is lower in B2GP-PLYP-D3(BJ), by up to 0.10 eV. The relaxed MoCp(CO)⁻ is taken as the quintet in every method. The triplet of MoCp(CO)⁻ lies too close to its quintet to be sure of its spin.", "ωB97M-V": 3.76, "PBE0-D3(BJ)": 3.72, "r²SCAN-D4": 3.73, "B2GP-PLYP-D3(BJ)": 3.78, "CCSD(T)": 3.67}], "agreement": {"margin": 0.05, "all methods": {"on_each_member's_sign": {"agree": 4, "disagree": 0}, "on_each_pair's_order": {"agree": 6, "disagree": 0}}, "PBE0-D3(BJ) against ωB97M-V": {"on_each_member's_sign": {"agree": 4, "disagree": 0}, "on_each_pair's_order": {"agree": 6, "disagree": 0}, "mean_difference": -0.105, "mean_absolute_difference_as_percent_of_the_mean_size": 4.2, "mean_absolute_difference_in_changes_between_members_as_percent_of_their_mean_size": 6.1}, "r²SCAN-D4 against ωB97M-V": {"on_each_member's_sign": {"agree": 4, "disagree": 0}, "on_each_pair's_order": {"agree": 6, "disagree": 0}, "mean_difference": -0.195, "mean_absolute_difference_as_percent_of_the_mean_size": 7.7, "mean_absolute_difference_in_changes_between_members_as_percent_of_their_mean_size": 12.6}, "B2GP-PLYP-D3(BJ) against ωB97M-V": {"on_each_member's_sign": {"agree": 4, "disagree": 0}, "on_each_pair's_order": {"agree": 6, "disagree": 0}, "mean_difference": 0.095, "mean_absolute_difference_as_percent_of_the_mean_size": 4.4, "mean_absolute_difference_in_changes_between_members_as_percent_of_their_mean_size": 16.4}, "CCSD(T) against ωB97M-V": {"on_each_member's_sign": {"agree": 3, "disagree": 0}, "on_each_pair's_order": {"agree": 3, "disagree": 0}, "mean_difference": -0.0667, "mean_absolute_difference_as_percent_of_the_mean_size": 2.7, "mean_absolute_difference_in_changes_between_members_as_percent_of_their_mean_size": 4.4}}}]}